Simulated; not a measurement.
{"formula": "Sc2ZrF11", "space_group": "Ibam", "property": "electric field gradients and quadrupole couplings", "method": {"name": "r²SCAN", "program": "dft", "known_error": "In our tests on 74 crystals, none a known magnet or with a U, 83 quadrupole couplings lay typically 10% from the measured ones, but small ones can be far off, and in four salts with nearly degenerate d orbitals Fe's Mössbauer splittings were mostly 1.6 to 3 times too large."}, "notes": ["The gradients are for atoms at rest. Vzz is the tensor's principal value of largest size. A coupling is the size of eQVzz/h, for the isotope's tabulated quadrupole moment Q (Stone, IAEA, INDC(NDS)-0833, 2021). A site's number counts its element's sites in the structure's order.", "The gradients are those of the magnetic state, whose order, uneven filling of the orbitals or slight distortion can give a site a gradient or an asymmetry that the structure's symmetry forbids. Where it makes a site's atoms differ, the largest is given. An NQR line leaves out the hyperfine field of that order, which would split it.", "The remaining notes are on the crystal's structure and ground state.", "Where the moments lie on non-metals, the gap in r²SCAN can be far narrower than a hybrid functional's.", "r²SCAN can choose the wrong magnetic order, or give one to a crystal that really has none."], "caution": "The crystal's structure or ground state is in some doubt; see the notes after the results.", "structure": {"cell": {"a": 7.663, "b": 9.614, "c": 10.229}, "sites": [["Sc", "8j", 0.1611, 0.3062, 0], ["Zr", "4a", 0, 0, 0.25], ["F", "4d", 0.5, 0, 0], ["F", "8j", 0.1096, 0.6938, 0], ["F", "16k", 0.101, 0.1694, 0.1437], ["F", "16k", 0.2098, 0.0763, 0.3657]], "relaxed_in": "r²SCAN", "starting_structure": "a calculated one from the Alexandria database"}, "values": {"sites": {"Sc": {"Vzz_1e21_V_per_m2": -2.97, "asymmetry": 0.77, "Vzz_axis": "at 54° to its shortest bond (to F)", "isotope": "45Sc", "quadrupole_coupling_size_MHz": 15.8, "highest_NQR_line_MHz": 3.18}, "Zr": {"Vzz_1e21_V_per_m2": 6.73, "asymmetry": 0.46, "isotope": "91Zr", "quadrupole_coupling_size_MHz": 28.6, "highest_NQR_line_MHz": 8.27}, "F1": {"Vzz_1e21_V_per_m2": 26.7, "asymmetry": 0.37}, "F2": {"Vzz_1e21_V_per_m2": 10.6, "asymmetry": 0.77}, "F3": {"Vzz_1e21_V_per_m2": 9.06, "asymmetry": 0.38}, "F4": {"Vzz_1e21_V_per_m2": 8.64, "asymmetry": 0.31}}}, "ground_state": {"method": "r²SCAN", "program": "dft", "energy_above_hull_meV_per_atom": 70, "magnetic_order": "ferromagnetic", "kind_of_order_is_decided_in_this_method": false}, "notes_on_the_results": {"notes": ["The remaining notes are on the crystal's structure and ground state.", "The magnetic order is undecided, since the lowest states are too close to rank with confidence."]}, "run_times": {"this_property": ["r²SCAN single point with electric field gradients (28 atoms, 96 k-points, spin-polarised): 29 s on 16 vCPUs (AMD EPYC)."]}}